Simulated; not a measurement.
{"material": "amorphous In₅₀Ga₃₅Zn₉Al₆ oxide", "nominal_atomic_percent": {"Al": 2.44, "Ga": 14.26, "In": 20.37, "O": 59.27, "Zn": 3.67}, "how_its_cells_were_made": "The learned potential PET-MAD-S 1.6 cooled 6 melts of about 99 atoms (starting temperature 3100 to 3500 K) at 69 to 220 K/ps, with its pressure corrected to DFT's, to 45% of their starting temperature, and then to 300 K in a few ps. VASP, in r²SCAN+rVV10 without spin, then relaxed each glass's atoms and volume at 0 K. Springs kept the hot anions from pairing. So fast a quench leaves more disorder than a real glass has, and the composition may really crystallise or unmix.", "cell": "Number 1 of 6. One cell's values scatter about the glass's.", "atoms_in_the_cell": {"Al": 2, "Ga": 14, "In": 20, "O": 58, "Zn": 4}, "structure": {"method": "A learned potential's quench, last relaxed in r²SCAN+rVV10 by our DFT code.", "cubic_cell_side_angstrom": 10.907, "positions_angstrom": {"Al": [[9.49, 7.03, 1.18], [9.97, 0.96, 10.15]], "Ga": [[2.48, 1.75, 2.73], [3.53, 9.16, 7.36], [10.28, 5.59, 3.52], [9.15, 0.01, 7.52], [9.59, 3.4, 8.73], [0.53, 8.63, 7.48], [4.39, 1.71, 0.27], [7.52, 2.68, 0.64], [6.81, 8.29, 2.6], [9.22, 2.61, 5.57], [4.65, 0.46, 8.6], [8.91, 8.83, 9.86], [6.08, 2.95, 4.75], [3.67, 4.62, 3.61]], "In": [[8.28, 5.3, 6.25], [7.23, 5.13, 2.78], [2.24, 7.3, 1.69], [6.65, 10.64, 5.65], [1.76, 4.26, 0.67], [10.63, 10.02, 1.95], [9.05, 8.42, 5.04], [4.82, 5.32, 7.06], [6.36, 8.21, 7.72], [3.25, 6.78, 9.29], [6.67, 2.51, 7.93], [2.16, 9.84, 10.42], [4.48, 7.63, 4.73], [7.33, 5.75, 10.12], [0.05, 6.21, 9.36], [1.23, 0.97, 7.84], [1.58, 6.6, 5.65], [9.96, 2.41, 2.38], [6.2, 0.62, 2.37], [1.54, 9.64, 4.4]], "O": [[2.09, 8.68, 8.69], [2.85, 5.37, 2.18], [3.5, 3.3, 0.24], [9.3, 4.44, 2.48], [1.59, 2.67, 6.8], [7.86, 6.95, 1.84], [10.3, 8.11, 8.88], [2.62, 7.93, 3.73], [1.09, 2.72, 1.81], [1.43, 0.36, 3.25], [2.11, 8.73, 6.15], [10.61, 7.59, 6.13], [7.83, 4.18, 8.52], [7.84, 2.07, 2.38], [8.78, 6.34, 4.46], [6.86, 4.4, 0.75], [9.48, 8.72, 0.7], [3.33, 4.75, 8.45], [5.56, 3.48, 6.45], [7.39, 7.85, 9.53], [8.31, 1.21, 6.33], [8.87, 10.59, 9.37], [9.76, 3.95, 6.81], [5.75, 6.96, 3.31], [3.62, 5.71, 5.21], [5.03, 9.42, 8.78], [10.07, 1.63, 8.34], [5.05, 9.22, 5.94], [8.06, 9.38, 6.78], [3.63, 8.04, 0.08], [10.47, 9.33, 3.85], [6.09, 9.58, 1.53], [0.74, 5.05, 4.58], [7.46, 9.38, 3.98], [5.92, 1.17, 4.37], [6.15, 0.58, 7.53], [10.88, 10.36, 6.99], [5.48, 4.14, 3.48], [3.88, 0.12, 10.35], [1.34, 6.19, 7.7], [8.96, 2.51, 10.4], [5.44, 5.75, 9.33], [1.44, 9.16, 1.27], [7.81, 3.68, 4.9], [0.82, 0.44, 9.86], [6.64, 6.45, 6.6], [4.07, 1.17, 2.04], [10.5, 2.24, 4.39], [1.68, 6.15, 10.72], [6.22, 1.41, 0.4], [3.16, 0.11, 7.53], [9.34, 6.04, 10.65], [10.89, 6.75, 2.21], [5.0, 2.27, 9.17], [2.9, 3.0, 4.04], [4.18, 7.33, 7.44], [0.27, 4.1, 9.41], [9.96, 0.76, 1.04]], "Zn": [[1.21, 3.16, 5.0], [4.57, 4.11, 9.82], [5.13, 9.27, 10.79], [1.6, 4.19, 7.87]]}}, "density": {"method": "The volume that VASP's r²SCAN+rVV10 gave after the learned potential's quench.", "known_error": "It was 4% from the measured density (root mean square) in 45 oxide glasses and dense films.", "g_per_cm3": 5.78}, "thermal_conductivity": {"method": "Calculated by the harmonic theory of Allen and Feldman, in r²SCAN+rVV10 without spin, by our plane-wave PAW DFT code. That relaxed the cell's atoms again at its volume, to 0.003 eV/Å, and found its force constants by perturbation theory, at 500 eV and Γ. They were interpolated to 4×4×4 wavevectors, with the long-ranged forces of the Born charges. A mode's diffusivity sums its couplings to the others by the heat flux, and we gave that sum's delta function a Gaussian's standard deviation of 1 meV, which is four spacings of the lower half of the modes. The modes have Bose–Einstein statistics, and the structure is frozen at every temperature. Anharmonicity, the long free paths of sound waves, any electrons' heat and a film's interfaces are left out.", "known_error": "It usually reads low, and it failed its check on films. For about 55 bulk oxide glasses at room temperature, it gave a median 0.8 of the measured value, and 0.65 to 1.1 for eight in ten. About a quarter of those were measured as diffusivities, which we multiplied by our own heat capacities. For 19 oxide and nitride films the median was 0.8 too, but that range was 0.5 to 1.6, and it predicted the changes between one laboratory's films no better than assuming none. In–Zn and In–Ga–Zn oxides read 0.45 to 0.75, and no oxide of Hf or Zr could be checked. Other temperatures are nearly unchecked, and the cold values can be much lower still, as Si₃N₄'s was at 100 K.", "cautions": ["Some of these results are doubtful; see the notes after them."], "at_300_k_w_per_m_k": 0.709, "along_x_y_and_z_at_300_k_w_per_m_k": [0.667, 0.763, 0.697], "by_temperature_w_per_m_k": {"100 K": 0.425, "150 K": 0.541, "200 K": 0.618, "250 K": 0.672, "300 K": 0.709, "400 K": 0.755, "500 K": 0.78, "600 K": 0.795}, "notes_on_the_results": {"cautions": ["In this cell, some interpolated modes away from Γ are imaginary, and are left out."]}}, "dielectric_response": {"method": "Perturbation theory in r²SCAN+rVV10 by our DFT code, on a shifted 2×2×2 mesh, with the ions' part from the harmonic modes at Γ. One soft mode can dominate that part in a cell.", "known_error": "These weren't themselves checked against measurements. In 356 oxide cells both constants were a median 2% above those of a method in VASP, whose static constant erred by about 25% against measured oxides. That one was 1.6 to 1.8 times too high for five of nine films with much La or Zr, and only 0.4 to 0.6 of the four highest measured constants, those of Nb₂O₅, SrTa₂O₆, LaLuO₃ and a bismuth borate.", "electronic_dielectric_constant": 3.95, "static_dielectric_constant": 15.2, "mean_born_charges_e": {"Al": 2.79, "Ga": 2.9, "In": 3.17, "O": -2.03, "Zn": 2.07}}, "notes_on_the_results": {"remarks": ["1 of the 6 melts showed Bragg peaks at first, and ended amorphous only when cooled again, faster."]}, "run_times": ["r²SCAN+rVV10 relaxation, perturbation theory with a field and Allen–Feldman sums in our DFT code (98 atoms): 740 s on 16 vCPUs (AMD EPYC)."]}